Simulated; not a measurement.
{"formula": "Sc12Ni6Zn", "space_group": "Im-3", "property": "magnetic moments under pressure", "method": {"name": "r²SCAN, from cells of slightly less and more volume with the shape and atoms relaxed, at 0 K", "program": "dft", "known_error": "In our tests of r²SCAN on three strongly magnetic metals, the net moment's fall with pressure was within 12% of the measured one in two of them, but three times too small in YFe₂, and in 29 crystals whose d ln m/d ln V was 1 or more, another meta-GGA found no magnetic order in half, and typically differed by a factor of two in the rest."}, "caution": "The crystal's structure or ground state is in some doubt; see the notes after the results.", "structure": {"cell": {"a": 8.952}, "sites": [["Sc", "24g", 0, 0.1874, 0.295], ["Ni", "12e", 0.1301, 0, 0.5], ["Zn", "2a", 0, 0, 0]], "relaxed_in": "r²SCAN", "starting_structure": "a calculated one from the Alexandria database"}, "values": {"log_moment_slope_with_log_volume": 0.09, "hydrostatic_bulk_modulus_GPa": 78.5}, "ground_state": {"method": "r²SCAN", "program": "dft", "energy_above_hull_meV_per_atom": 37, "magnetic_order": "ferromagnetic", "kind_of_order_is_decided_in_this_method": false}, "notes_on_the_results": {"notes": ["With 2% less and more volume (steps of 0.02 in ln V), and the shape and atoms relaxed, in the same magnetic order, the pressure changes by +1.63 and −1.51 GPa, which is a bulk modulus of 78.5 GPa.", "The integral of the spin density's size, which is 0.14 μB per atom, changes by −0.35% when squeezed and by +0.03% when stretched, so d ln m/d ln V is 0.09. The net moment changes by −0.019 and +0.011 μB per formula unit.", "The remaining notes are on the crystal's structure and ground state.", "The magnetic order is undecided, since the lowest states are too close to rank with confidence. DFT often gives a metal weak moments that the real one lacks, so this one's may not be real."]}, "run_times": {"this_property": ["r²SCAN relaxation in a fixed cell, 3 runs (19 atoms, 256 k-points, spin-polarised): from 32 s (1 step) to 1.7 min (4 steps) on 16 vCPUs (Intel Xeon), summing to 2.9 min."]}}